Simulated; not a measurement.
{"formula": "Sr3Cu4Si2", "space_group": "C2/m", "property": "relaxed structure and formation energy", "method": {"name": "r²SCAN", "program": "dft", "known_error": "On alloys and other crystals with few anions or none in our tests, it missed measured formation enthalpies by 0.05 eV per atom and volumes by 1.5% on average. Its competing phases and elements may have used any of our builds. Put on one zero, their energies agreed within 0.13 meV per atom in nine of ten, but about one magnetic run in fifty ended in another state."}, "notes": ["A learned potential took the relaxation's first steps, and DFT finished it. No distortion of lower symmetry was looked for, except any that an order of spins or orbitals brings, so the crystal may be unstable against one.", "The hull is built from a list of measured and predicted phases of these elements, in the same method. Most of those were relaxed by a learned potential and then loosely by DFT, which in a few left the potential's cell as it was.", "In our tests the cohesive energies of 22 transition metals missed by 0.4 eV per atom on average, and a compound carries its elements' errors in proportion.", "The states at the Fermi level are averaged over about 0.1 eV.", "A label such as Sr1 counts that element's sites, in the structure's order.", "The formation energy is relative to fcc Sr (ferromagnetic in r²SCAN, unlike the real metal; the moments lower that metal by about 8 meV per Sr atom), fcc Cu and diamond Si.", "Our list of phases has no other structure of this formula, so none was compared."], "structure": {"cell": {"a": 10.892, "b": 4.2, "c": 8.518, "beta": 103.15}, "sites": [["Sr", "2a", 0, 0, 0], ["Sr", "4i", 0.377, 0, 0.619], ["Cu", "4i", 0.0911, 0, 0.6503], ["Cu", "4i", 0.2516, 0, 0.9216], ["Si", "4i", 0.3207, 0, 0.2153]], "relaxed_in": "r²SCAN", "before_relaxation": {"source": "a calculated one from the Alexandria database", "space_group": "C2/m", "cell": {"a": 10.986, "b": 4.207, "c": 8.619, "beta": 103.53}, "sites": [["Sr", "2a", 0, 0, 0], ["Sr", "4i", 0.3777, 0, 0.6204], ["Cu", "4i", 0.0908, 0, 0.6476], ["Cu", "4i", 0.2538, 0, 0.921], ["Si", "4i", 0.3178, 0, 0.2165]]}}, "values": {"formation_energy_eV_per_atom": -0.262, "energy_above_hull_meV_per_atom": 45, "cohesive_energy_eV_per_atom": 3.63, "band_gap_eV": 0.0, "states_at_fermi_level_per_eV_per_atom": 0.39, "unenhanced_sommerfeld_coefficient_mJ_per_K2_per_mol_of_atoms": 0.91, "density_g_per_cm3": 5.02, "volume_Å3_per_atom": 21.08, "magnetic_order": "none", "dimensions_of_bonding": 3, "is_polar": false, "nearest_neighbours_Å": {"Cu–Si": 2.44, "Sr–Cu": 2.96}, "neighbours": {"Sr1": "8 Cu (2 at 2.96, 2 at 3.35 and 4 at 3.37 Å, the nearest two 180° apart), 6 Si (2 at 3.56 and 4 at 3.64 Å) and 4 Sr at 3.84 Å", "Sr2": "6 Cu (2 at 3.10, 2 at 3.18 and 2 at 3.19 Å), 4 Si (1 at 3.27, 1 at 3.35 and 2 at 3.52 Å) and 5 Sr (2 at 3.69, 1 at 3.71 and 2 at 3.84 Å)", "Cu1": "2 Si at 2.48 Å, 2 Cu at 2.56 and 2.86 Å and 6 Sr at 3.10 to 3.35 Å", "Cu2": "3 Si at 2.44 Å, 3 Cu (2 at 2.49 and 1 at 2.56 Å) and 4 Sr (1 at 2.96, 1 at 3.18 and 2 at 3.37 Å)", "Si": "5 Cu (3 at 2.44 and 2 at 2.48 Å) and 7 Sr at 3.27 to 3.64 Å [icosahedron]"}, "lowest_mixture_of_other_formulas": [{"formula": "Sr2Cu3Si2", "space_group": "R-3m", "share_of_atoms": 0.605, "formation_energy_eV_per_atom": -0.369, "structure_is_from": "our own calculations"}, {"formula": "SrCu3", "space_group": "R-3m", "share_of_atoms": 0.247, "formation_energy_eV_per_atom": -0.062, "structure_is_from": "OQMD"}, {"formula": "Sr2Si", "space_group": "Pnma", "share_of_atoms": 0.148, "formation_energy_eV_per_atom": -0.463, "structure_is_from": "the Materials Project"}], "energy_above_that_mixture_meV_per_atom": 45}, "notes_on_the_results": {"notes": ["The relaxed crystal is itself among the listed phases, one from Alexandria.", "No lower state came from starting with parallel spins."]}, "run_times": {"relaxation_and_ground_state": ["The learned potential PET-MAD, first guess at the structure, which DFT may not use (9 atoms): 10 s on 4 vCPUs (Intel Xeon).", "r²SCAN single point, 2 runs (9 atoms): 12 s (200 k-points, light settings) and 13 s (60 k-points, spin-polarised) on 4 vCPUs (AMD EPYC).", "r²SCAN single point, 3 runs (9 atoms): from 9 s (200 k-points, spin-polarised, light settings) to 11 s (480 k-points) on 16 vCPUs (AMD EPYC), summing to 29 s.", "r²SCAN relaxation, 2 runs (9 atoms): 13 s (200 k-points, 6 steps) and 16 s (480 k-points, 3 steps) on 16 vCPUs (AMD EPYC).", "r²SCAN single point with band energies (9 atoms, 240 k-points, bands at 353 k-points): 26 s on 16 vCPUs (AMD EPYC).", "Together these used 25 vCPU-minutes."]}}